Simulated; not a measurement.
{"formula": "SrCu3Zr4O12", "space_group": "Im-3", "property": "magnetocrystalline anisotropy and orbital moments", "method": {"name": "r²SCAN with spin–orbit coupling, by second variation with a local stand-in for r²SCAN's exchange–correlation kernel in the spins' response", "program": "dft", "known_error": "Our tests hardly cover such a crystal, and so don't give its error."}, "notes": ["In the calculated order, spins are opposed in all of the Cu–Cu pairs at 3.90 Å and in none at 5.52 Å. The real crystal's pattern can be another.", "The crystal and its order are cubic, so to second order in the coupling no direction is favoured. The fourth-order constant that is left isn't calculated.", "Orbital moments are means over a site's atoms, within atomic spheres, in second variation, and positive where parallel to the atom's spin.", "The finest k-mesh has 27 points, with 254 empty bands and a smearing of 0.05 eV.", "The remaining notes are on the crystal's structure and ground state.", "In our tests on ten oxides and oxychlorides of divalent Cu, the gap in r²SCAN with a U missed measured ones by 0.4 eV on average, and was from 1.0 too narrow to 0.4 too wide.", "r²SCAN+U can choose the wrong magnetic order, or give one to a crystal that really has none."], "caution": "Some of these results are doubtful; see the notes after them.", "values": {"anisotropy_constant_MJ_per_m3": null, "orbital_moments_μB": {"spins along a": {"Cu": 0.044}}}, "structure": {"cell": {"a": 7.806}, "sites": [["Sr", "2a", 0, 0, 0], ["Cu", "6b", 0, 0.5, 0.5], ["Zr", "8c", 0.25, 0.25, 0.25], ["O", "24g", 0, 0.1693, 0.3096]], "relaxed_in": "r²SCAN+U (U = 3 eV on Cu)", "starting_structure": "a calculated one from the Alexandria database"}, "ground_state": {"method": "r²SCAN+U", "program": "dft", "energy_above_hull_meV_per_atom": 58, "magnetic_order": "antiferromagnetic"}, "notes_on_the_results": {"notes": ["These values may be far off, even in sign, since it is an insulator whose Cu has 5 of one spin's d orbitals, and 4 of the other's, over 80% full.", "Spin–orbit coupling is added to the collinear state by second variation. In r²SCAN the spin moments within atomic spheres are Cu ±0.66, O ±0.07 μB. This calculation leaves out the U, so its moments and gap differ from the ground state's. Without spin–orbit coupling, and on a rough k-mesh, the gap is about 1.6 eV."]}, "run_times": {"this_property": ["r²SCAN single point with force-theorem magnetic anisotropy (40 atoms, 3×3×3 k-mesh, spin-polarised): 48 s on 16 vCPUs (AMD EPYC)."]}}